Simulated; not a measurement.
{"formula": "Y2AgAu4Ga3", "space_group": "P-4m2", "property": "Mössbauer parameters", "of": {"nucleus": "197Au"}, "method": {"name": "r²SCAN", "program": "dft", "known_error": "Those of linear gold(I) were 11 to 38% too small, and those of square-planar gold(III) up to 1.9 mm/s off, most of all where the measured one is near zero."}, "notes": ["Spin–orbit coupling is left out, which can move the gradients at and beside Au. In our tests it moved some heavy elements' by next to nothing, and Bi's in Bi₂Se₃ by over half.", "The line was fitted to shifts from −1.47 to +2.45 mm/s, so one outside that range may be further off."], "values": {"sites": {"Au1": {"isomer_shift_mm_per_s": null, "quadrupole_splitting_mm_per_s": -0.69, "Vzz_1e21_V_per_m2": -6.49, "asymmetry": 0, "Vzz_axis": "along c"}, "Au2": {"isomer_shift_mm_per_s": null, "quadrupole_splitting_mm_per_s": -0.68, "Vzz_1e21_V_per_m2": -6.41, "asymmetry": 0, "Vzz_axis": "along c"}, "Au3": {"isomer_shift_mm_per_s": null, "quadrupole_splitting_mm_per_s": -0.93, "Vzz_1e21_V_per_m2": -8.7, "asymmetry": 0.24, "Vzz_axis": "along c (towards a neighbouring Ga)"}}}, "structure": {"cell": {"a": 4.199, "c": 11.329}, "sites": [["Y", "2g", 0, 0.5, 0.2585], ["Ag", "1a", 0, 0, 0], ["Au", "1c", 0.5, 0.5, 0.5], ["Au", "1d", 0, 0, 0.5], ["Au", "2g", 0, 0.5, 0.8482], ["Ga", "1b", 0.5, 0.5, 0], ["Ga", "2g", 0, 0.5, 0.6314]], "relaxed_in": "r²SCAN", "starting_structure": "a calculated one from the Alexandria database"}, "ground_state": {"method": "r²SCAN", "program": "dft", "energy_above_hull_meV_per_atom": 70, "magnetic_order": "none"}, "notes_on_the_results": {"notes": ["The parameters are for atoms at rest. Velocities are for the γ ray of 77.3 keV. The splitting has the sign of eQVzz, for the ground level's tabulated quadrupole moment Q of +547 mb (Stone, IAEA, INDC(NDS)-0833, 2021). A site's number counts its element's sites in the structure's order.", "At Au1 the isomer shift comes out as +2.63 mm/s.", "At Au2 the isomer shift comes out as +2.73 mm/s.", "At Au3 the isomer shift comes out as +4.40 mm/s.", "By Löwdin's projections in the DFT code, Au1's d orbitals hold 9.60 electrons, and dxy + dx²−y² − (dxz + dyz)/2 − dz² is +0.03, with z along the axis of Vzz; Au2's d orbitals hold 9.59 electrons, and dxy + dx²−y² − (dxz + dyz)/2 − dz² is +0.03, with z along the axis of Vzz; Au3's d orbitals hold 9.60 electrons, and dxy + dx²−y² − (dxz + dyz)/2 − dz² is +0.04, with z along the axis of Vzz. These counts move charge from anions to cations, so they compare only between sites with like neighbours, and to about 0.03 electron. A positive imbalance makes Vzz more positive, but uneven p orbitals, which aren't counted, often outweigh it.", "The isomer shift is against a source in Pt, from the density at the nucleus by a straight line that is fitted to the measured shifts of 12 sites. It misses those by nearly a fifth of their range, so the shift isn't given as a value."]}, "run_times": {"this_property": ["r²SCAN single point with electric field gradients (10 atoms, 1,960 k-points): 2.4 min on 4 vCPUs (Intel Xeon).", "r²SCAN single point with electric field gradients on a coarser k-mesh as a check (10 atoms, 968 k-points): 80 s on 4 vCPUs (Intel Xeon).", "r²SCAN single point (10 atoms, 432 k-points): 33 s on 4 vCPUs (AMD EPYC).", "Together these used 17 vCPU-minutes."]}}